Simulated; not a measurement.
{"formula": "Sr4CaYCu4Co2O14", "space_group": "C2/m", "property": "electric field gradients and quadrupole couplings", "method": {"name": "r²SCAN+U (U = 3 eV on Cu and 2.3 eV on Co)", "program": "dft", "known_error": "In our tests on 74 crystals, none a known magnet or with a U, 83 quadrupole couplings lay typically 10% from the measured ones, but small ones can be far off, and in four salts with nearly degenerate d orbitals Fe's Mössbauer splittings were mostly 1.6 to 3 times too large."}, "notes": ["The gradients are for atoms at rest. Vzz is the tensor's principal value of largest size. A coupling is the size of eQVzz/h, for the isotope's tabulated quadrupole moment Q (Stone, IAEA, INDC(NDS)-0833, 2021). A site's number counts its element's sites in the structure's order.", "The remaining notes are on the crystal's structure and ground state.", "r²SCAN+U can choose the wrong magnetic order, or give one to a crystal that really has none."], "caution": "The crystal's structure or ground state is in some doubt; see the notes after the results.", "values": {"sites": {"Sr1": {"Vzz_1e21_V_per_m2": -6.67, "asymmetry": 0.04, "isotope": "87Sr", "quadrupole_coupling_size_MHz": 49.2, "highest_NQR_line_MHz": 8.2}, "Sr2": {"Vzz_1e21_V_per_m2": -7.17, "asymmetry": 0.06, "isotope": "87Sr", "quadrupole_coupling_size_MHz": 52.9, "highest_NQR_line_MHz": 8.81}, "Ca": {"Vzz_1e21_V_per_m2": -0.71, "asymmetry": 0.32, "isotope": "43Ca", "quadrupole_coupling_size_MHz": 0.7, "highest_NQR_line_MHz": 0.148}, "Y": {"Vzz_1e21_V_per_m2": -4.42, "asymmetry": 0.02}, "Cu": {"Vzz_1e21_V_per_m2": -8.25, "asymmetry": 0.11, "Vzz_axis": "at 86° to its shortest bond (to O)", "isotope": "63Cu", "quadrupole_coupling_size_MHz": 43.9, "highest_NQR_line_MHz": 22.0}, "Co": {"Vzz_1e21_V_per_m2": 5.3, "asymmetry": 0.74, "isotope": "59Co", "quadrupole_coupling_size_MHz": 53.9, "highest_NQR_line_MHz": 10.9}, "O1": {"Vzz_1e21_V_per_m2": 11.4, "asymmetry": 0.31, "isotope": "17O", "quadrupole_coupling_size_MHz": 7.06, "highest_NQR_line_MHz": 2.08}, "O2": {"Vzz_1e21_V_per_m2": 11.4, "asymmetry": 0.29, "isotope": "17O", "quadrupole_coupling_size_MHz": 7.07, "highest_NQR_line_MHz": 2.09}, "O3": {"Vzz_1e21_V_per_m2": 6.87, "asymmetry": 0.65, "isotope": "17O", "quadrupole_coupling_size_MHz": 4.26, "highest_NQR_line_MHz": 1.19}, "O4": {"Vzz_1e21_V_per_m2": 11.4, "asymmetry": 0.3, "isotope": "17O", "quadrupole_coupling_size_MHz": 7.05, "highest_NQR_line_MHz": 2.08}, "O5": {"Vzz_1e21_V_per_m2": 4.27, "asymmetry": 0.01, "isotope": "17O", "quadrupole_coupling_size_MHz": 2.64, "highest_NQR_line_MHz": 0.793}}}, "structure": {"cell": {"a": 7.677, "b": 7.625, "c": 12.099, "beta": 108.65}, "sites": [["Sr", "4i", 0.1414, 0, 0.2941], ["Sr", "4i", 0.3422, 0, 0.7014], ["Ca", "2a", 0, 0, 0], ["Y", "2b", 0, 0.5, 0], ["Cu", "8j", 0.1785, 0.2505, 0.8584], ["Co", "4h", 0, 0.312, 0.5], ["O", "4i", 0.1899, 0, 0.8716], ["O", "4i", 0.3218, 0, 0.1317], ["O", "4i", 0.3272, 0, 0.4981], ["O", "8j", 0.0661, 0.2546, 0.1308], ["O", "8j", 0.072, 0.2388, 0.6477]], "relaxed_in": "r²SCAN+U (U = 3 eV on Cu and 2.3 eV on Co)", "starting_structure": "a calculated one from the Materials Project"}, "ground_state": {"method": "r²SCAN+U", "program": "dft", "energy_above_hull_meV_per_atom": 21, "magnetic_order": "ferrimagnetic"}, "notes_on_the_results": {"notes": ["Among the atoms of Cu, Vzz lies along 2 different directions.", "By Löwdin's projections, Cu's d orbitals hold 9.32 electrons, and dxy + dx²−y² − (dxz + dyz)/2 − dz² is −0.54, with z along the axis of Vzz. These counts move charge from anions to cations, so they compare only between sites with like neighbours, and to about 0.03 electron. A positive imbalance makes Vzz more positive, but uneven p orbitals, which aren't counted, often outweigh it.", "At Sr1, Sr2, Ca, Y, Co, O1, O2, O3, O4 and O5, a coarser mesh of k-points may change the gradient by up to a quarter, or by 0.04 × 10²¹ V/m² where it is small.", "The gradients are those of the magnetic state, whose order, uneven filling of the orbitals or slight distortion can give a site a gradient or an asymmetry that the structure's symmetry forbids. Where it makes a site's atoms differ, the largest is given. Vzz runs from +3.39 to +4.27 at O5. An NQR line leaves out the hyperfine field of that order, which would split it.", "The remaining notes are on the crystal's structure and ground state.", "In its magnetic order, a distortion shifts atoms by up to 0.01 Å, which is averaged out in the structure that is given.", "The electrons with a U may settle in several states, and this is the lowest that a search found in this cell.", "The ground state's Fermi level lies about 0.3 eV below a gap of about 0.6 eV, with 1 hole between them for every 26 atoms.", "The crystal comes out as a metal with its U, which suits insulators: a U favours moments, and an order of charges or orbitals that would open a gap can be missed."]}, "run_times": {"this_property": ["r²SCAN+U single point with electric field gradients, 2 runs (26 atoms, spin-polarised): 94 s (168 k-points) and 3.3 min (320 k-points) on 16 vCPUs (AMD EPYC).", "r²SCAN+U single point (26 atoms, 324 k-points, spin-polarised): 3.8 min on 16 vCPUs (AMD EPYC).", "Together these used 2.3 vCPU-hours."]}}